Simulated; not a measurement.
{"formula": "ScTiCu4", "space_group": "P4/mmm", "property": "surface energy and work function", "of": {"face": "(0 0 1)", "terminations": ["Sc, with Cu at 1.51 Å beneath it as cut", "Cu, with Cu at 1.24 Å and Ti at 2.59 Å beneath it as cut"]}, "method": {"name": "r²SCAN on a slab", "program": "dft", "known_error": "In our r²SCAN tests on four faces of Fe and Ni, work functions were 0.25 to 1.0 eV too low, and Fe's mean surface energy matched measurement; other magnets' are untested."}, "notes": ["The slab was started in the crystal's magnetic order, and no other was tried at the face.", "The surface stress is rough: in our test on one face of a metal, it went from 0.8 to 1.9 N/m with the mesh and the thickness.", "The moments are sizes, for each element's outermost atoms, however deep those lie. Each is within a sphere whose radius is about 0.4 of its atom's shortest bond, so a change in that bond at the face changes the value by that alone.", "The cut breaks 49.0 Sc–Cu (2.72 to 2.75 Å) and 9.8 Cu–Cu (3.02 Å) bonds per nm², for the two new faces together.", "The slab's two sides differ, so its energy and stress are their means, and any pair of numbers is in the order of the terminations.", "The slab is bare and stoichiometric. A learned potential (PET-OMat) chose its cut and starting positions, from which r²SCAN relaxed it, with its middle held. A reconstruction may have been missed, and no other thickness was tried.", "The remaining notes are on the crystal's structure and ground state.", "r²SCAN can give a metal moments that are too large, or that the real one lacks, and can choose the wrong order."], "caution": "The crystal's structure or ground state is in some doubt; see the notes after the results.", "values": {"mean_surface_energy_J_per_m2": 1.93, "work_function_eV": [3.64, 3.67], "mean_tensile_surface_stress_averaged_over_directions_N_per_m": 1.8, "outer_atoms_move_out_from_slab_middle_A": [{"Sc": -0.05}, {"Cu": -0.13}], "moment_within_spheres_of_topmost_atoms_μB": [{"Ti": 0.4}, {"Ti": 0.37}], "their_moment_within_spheres_in_the_crystal_μB": [{"Ti": 0.37}, {"Ti": 0.37}]}, "structure": {"cell": {"a": 3.196, "c": 8.204}, "sites": [["Sc", "1a", 0, 0, 0], ["Ti", "1d", 0.5, 0.5, 0.5], ["Cu", "2g", 0, 0, 0.3347], ["Cu", "2h", 0.5, 0.5, 0.184]], "relaxed_in": "r²SCAN", "starting_structure": "a calculated one from the Alexandria database", "slab": {"atoms": 12, "thickness_A": 16.4, "surface_cell": {"a": 3.2, "b": 3.2, "gamma": 90.0}}}, "ground_state": {"method": "r²SCAN", "program": "dft", "energy_above_hull_meV_per_atom": 15, "magnetic_order": "antiferromagnetic", "kind_of_order_is_decided_in_this_method": false}, "notes_on_the_results": {"notes": ["The remaining notes are on the crystal's structure and ground state.", "The magnetic order is undecided, since the lowest states are too close to rank with confidence."]}, "run_times": {"this_property": ["The learned potential PET-OMat, first guess at the structure, which DFT may not use (12 atoms): 8 s on 4 vCPUs (AMD EPYC).", "The learned potential PET-OMat, screening and relaxations of candidate slabs, 3 runs (at most 96 atoms): from 37 s (1 face) to 3.6 min (12 faces) on 16 vCPUs (AMD EPYC), summing to 6.5 min.", "r²SCAN relaxation in a fixed cell, 4 runs (spin-polarised, cell with vacuum, 4 steps): from 75 s (12 atoms, 144 k-points) to 13 min (48 atoms, 36 k-points) on 16 vCPUs (Intel Xeon), summing to 27 min.", "r²SCAN single point, 7 runs (spin-polarised): from 20 s (12 atoms, 1,156 k-points) to 15 min (48 atoms, 68 k-points, cell with vacuum) on 16 vCPUs (Intel Xeon), summing to 33 min.", "Together these used 18 vCPU-hours.", "These runs were for 4 cuts of its faces together."]}}